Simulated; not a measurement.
{"what": "the F 1s, As 3d and Ga 2p XPS lines at a defect", "defect": "a dangling bond on As, backed by two Ga and one In", "passivant": "F", "place": "1.0 Å into the In₀.₅Ga₀.₅As from interface 2, the lower (110) face of In₀.₅Ga₀.₅As under Al₂O₃", "stack": "Al₂O₃ on In₀.₅Ga₀.₅As(110)", "series": ["XPS lines: F on the dangling bonds in a stack of Al₂O₃ on In₀.₅Ga₀.₅As(110)"], "model": "The clean cell has 262 atoms and is 11.8 × 12.5 Å in the plane. It repeats 18 Å of In₀.₅Ga₀.₅As and 12 Å of amorphous Al₂O₃, with no vacuum. The cell is a periodic stack of 18 Å of In₀.₅Ga₀.₅As(110), at its own r²SCAN lattice in the plane, and 12 Å of amorphous Al₂O₃, of about 3.2 g/cm³. The alloy is ordered, with In and Ga in alternate (110) planes, and Ga in the outer ones. The channel's two faces have 8 Ga–O, 4 As–Al, 2 Ga–H and 2 As–H bonds. The film has just enough oxygen to close every shell. The learned potentials NEP89 and PET-MAD melted the film and cooled it over about 110 ps, with restraints that kept the faces' chosen bonds, the layers and a small dipole, and kept it from crystallising. It was chosen from several such quenches for a clean gap and a weak field in the channel, in r²SCAN. r²SCAN made and undid 12 defects in it, to let it settle, and relaxed its atoms and its period. A real interface has many local structures, and this is only one model. Its faces' As was allowed to bond to the film's metal but not to O, which sets a large dipole. Six As and two Ga atoms there are threefold. In HSE06 the film's bands, and probably its defects' levels with them, lie 1.5 eV lower against the channel than on a cation-terminated (001) face, and the barrier for electrons is 1.2 eV in place of 2.8. Measured barriers are nearer the latter.", "method": "XPS binding energies by ΔSCF in VASP 6.6.1, with plane waves to 420 eV and PAW potentials, in the screened hybrid HSE06, the meta-GGA r²SCAN and the GGA PBEsol, each self-consistent. A binding energy is the total energy with one core electron taken from one atom, less the ground state's, with the atoms held. The valence electrons relax about the hole. The hole is spherical and has no spin, and the other core electrons are frozen, so there are no multiplets, spin–orbit splittings, satellites or widths. The structures were relaxed beforehand in our DFT code's HSE06. The runs have the one k-point (¼, ¼, ¼). The electron leaves the cell, and the hole's periodic images are removed by this study's own solution of Komsa and Pasquarello's model, with the layers' calculated optical permittivities. That leaves a lone hole at its nearest interface, with the thick layer on each side going on for ever, and with any layer of under 8.5 Å between them as it is. No layer has free carriers. The defect has the lowest form that a search found near its site, from starts that were built by rule or proposed by learned potentials. It's named as it was built, and its bonds show what it became. Only a few of the added and near atoms have a hole. Most near ones were picked for a bond to an added atom or for the largest change of their potential in our DFT code, so they aren't typical. Each charge has the spin that a search for lower electronic states found in our DFT code, and keeps it with the hole. Of the charges that stayed at the defect, those given are up to three that HSE06 has lowest as the Fermi level crosses the gap of In₀.₅Ga₀.₅As, with the one at its top, and the neutral one of a bare O vacancy. None under −4 was tried, and those over +4 only for some impurities and added protons. The defect's own images are removed by that model too, with static permittivities, and its cell is lined up with the clean stack at the far atoms. The PAW files are Al_GW, As_GW, F, Ga_d, H, In_d and O. VASP's warning from BRMIX comes once, as a charged cell's run starts from neutral atoms' densities, and is harmless there. Where mixing didn't settle, a run went on by direct minimisation, and any error from FEXCP is that first try's.", "known_errors": "Against measurements, this study's HSE06 values (r²SCAN's at metals) were off on average by 0.32 eV (28.4%) in 55 shifts of atoms at interfaces or defects (with the right sign in 50 of the 51 of 0.3 eV or more), 0.33 eV (12.1%) in 16 shifts between layers (with the right sign in 16 of the 16 of 0.3 eV or more) and 0.42 eV (42% of a typical shift of 1 eV) in 38 lines counted from another element's or from a metal's Fermi level. Our marks are 25% with nine right signs in ten for each of the first two groups, and 0.5 eV for the third. By those, the first misses. Without GeO₂'s values, whose miss led us to change Ge's PAW file, the first group was 0.29 eV (26.6%) off, and the first misses. 49 more measured values have no calculated one. A measured peak's assignment to a bonding is itself often inferred, and some were measured on another shell, as Ga's and Ge's 3d. Of the shifts in the first two groups, As's 2 were 0.53 eV (54%) off; Ga's 6 were 0.39 eV (55%) off, too small. As a test of the frozen core, HSE06's shifts between gas molecules were set against all-electron ΔSCF in PySCF: F 1s was, on average over 9 shifts, 0.05 eV (3%) off, mostly too large; As 3d was, in one shift, 0.16 eV (4%) too large; Ga 2p was, on average over 2 shifts, 0.08 eV (5%) too large. In r²SCAN, a cell of twice the area moved six shifts in three clean stacks by up to 0.04 eV (4% of a shift of 1 eV), and a 4 × 4 mesh of k-points by up to 0.01. A shift between two layers includes this model's interface dipole. Its error can only be judged from the band offsets, which have the functional's own error too. In our DFT code's HSE06 its barrier for holes from In₀.₅Ga₀.₅As into amorphous Al₂O₃, as a mean over its interfaces, is 1.04 eV (39%) over one laboratory's measurement. Over this study's defects the size checks average 0.02, 0.03 and 0.07 eV at charges 0, ±1 and ±2 (about 9, 3 and 6% of the initial-state changes), though far-reaching forms have none. At ±3 and ±4, where few have one, the correction for the defect's images averages 0.4 eV (25%). No higher charge has one, so those are the least sure. ", "notes": ["With the defect in charge −2, the defect has rebonded, and left the site at which it was built; the passivant has left the defect's own atoms, and bonds to Ga8.", "No value is given where the hole pulls an empty level under the filled ones, and draws electrons into it, which sudden photoemission need not do. That is so in r²SCAN and PBEsol for F263 in charge 0, and in PBEsol for As9 in charge 0."], "conventions": "A shift is positive where the binding energy is higher, and counts from a layer's mean line in the clean stack: As 3d and Ga 2p from that of the In₀.₅Ga₀.₅As. A mean line is that of the layer's regular inner atoms, with their mean initial state and the mean screening of up to three of them. A shift's initial-state part is that of the core's Kohn–Sham level in the ground state, and its final-state part is the rest, which comes from how the hole is screened. Each binding energy is calculated as a difference from the same line in a gas, and put on an absolute scale by the measured F 1s at 694.23 eV in HF (as given in Huang, J. Chem. Theory Comput., 20, 7990, 2024). A shift uses no measured value. The valence edge of In₀.₅Ga₀.₅As is its bulk's, at the layer's middle in the clean stack, in each functional's own bands, and a crystal's includes spin–orbit coupling. Its distance from this cell's last filled level is our DFT code's, with r²SCAN's for PBEsol. A measurement from the Fermi level is higher by that level's height over the edge. An IAO charge is an atom's charge in our DFT code's intrinsic atomic orbitals, in HSE06, without the hole. Atoms keep their numbers in the clean stack. A depth counts from the plane that divides two layers, which an interface's own atoms can lie on either side of. Interface 1 is the upper (110) face of In₀.₅Ga₀.₅As under Al₂O₃. Interface 2 is the lower (110) face of In₀.₅Ga₀.₅As under Al₂O₃. Added atoms follow the last. A change is an atom's binding energy with the defect, less its own in the clean stack. Places in Å count from the defect's centre, with z across the layers.", "mean_lines_of_the_clean_stack": [{"line": "Ga 2p", "layer": "In₀.₅Ga₀.₅As", "inner_atoms": 18, "of_which_a_hole_counts_in_the_mean": 1, "shift_eV": "the zero", "Ga 2p binding energy from the valence edge of In₀.₅Ga₀.₅As, less that of gaseous GaCl₃ from the vacuum, eV": {"HSE06": -9.52, "r²SCAN": -9.32, "PBEsol": -9.06}, "standard_deviation_of_their_initial_state_shifts_in_PBEsol_eV": 0.04, "slope_of_the_layer's_initial_state_shifts_along_z_in_PBEsol_eV_per_nm": -0.1, "part of the line that is screening by the other layers, in the continuum model, eV": 0.02}, {"line": "As 3d", "layer": "In₀.₅Ga₀.₅As", "inner_atoms": 33, "of_which_a_hole_counts_in_the_mean": 1, "shift_eV": "the zero", "As 3d binding energy from the valence edge of In₀.₅Ga₀.₅As, less that of gaseous AsH₃ from the vacuum, eV": {"HSE06": -8.47, "r²SCAN": -8.39, "PBEsol": -8.05}, "standard_deviation_of_their_initial_state_shifts_in_PBEsol_eV": 0.05, "slope_of_the_layer's_initial_state_shifts_along_z_in_PBEsol_eV_per_nm": -0.1, "part of the line that is screening by the other layers, in the continuum model, eV": 0.02}], "the_same_atoms_in_the_clean_stack": [{"atom": "As9", "place": "1.1 Å into the In₀.₅Ga₀.₅As from interface 2", "bonds_angstrom": {"H120": 1.518, "Ga8": 2.476, "Ga10": 2.556, "In19": 2.667}, "iao_charge": -0.12, "As 3d shift, eV": {"HSE06": 0.6, "r²SCAN": 0.61, "PBEsol": 0.48}, "parts_of_PBEsol's_shift_eV": {"initial_state": 0.16, "final_state": 0.32}}, {"atom": "Ga8", "place": "0.9 Å into the In₀.₅Ga₀.₅As from interface 2", "bonds_angstrom": {"O170": 2.137, "As20": 2.441, "As9": 2.476, "As7": 2.573}, "iao_charge": 0.37, "Ga 2p shift, eV": {"HSE06": 0.75, "r²SCAN": 0.68, "PBEsol": 0.56}, "parts_of_PBEsol's_shift_eV": {"initial_state": 0.34, "final_state": 0.22}}], "with_the_defect": [{"charge": "0", "net_spin_moment_mu_B": 0, "Fermi levels at which our DFT code's HSE06 has it lowest of the charges that stayed at the defect, in eV over the valence edge of In₀.₅Ga₀.₅As where that layer comes nearest, in a gap of 0.52 eV": [0.0, 0.27], "place": "0.9 Å into the In₀.₅Ga₀.₅As from interface 2", "new_bonds_angstrom": {"As9–F263": 1.89, "Ga10–F263": 1.97}, "broken_bonds_angstrom": {"Ga8–O170": 3.08, "As9–Ga10": 3.69}, "atoms_with_a_hole": [{"atom": "F263", "which": "added", "place": "1.0 Å into the In₀.₅Ga₀.₅As from interface 2", "bonds_angstrom": {"As9": 1.889, "Ga10": 1.974}, "bond_angles_degrees": [145], "iao_charge": -0.44, "F 1s binding energy from the valence edge of In₀.₅Ga₀.₅As, eV": {"HSE06": 685.31}}, {"atom": "As9", "which": "bonded to the added F", "place": "0.7 Å into the In₀.₅Ga₀.₅As from interface 2", "bonds_angstrom": {"F263": 1.889, "Ga8": 2.41, "In19": 2.648}, "bond_angles_degrees": [92, 97, 100], "iao_charge": 0.32, "As 3d shift, eV": {"HSE06": 1.39, "r²SCAN": 1.15}, "change_eV": {"HSE06": 0.79, "r²SCAN": 0.53}}, {"atom": "Ga8", "which": "2.6 Å from the defect's centre", "place": "1.4 Å into the In₀.₅Ga₀.₅As from interface 2", "bonds_angstrom": {"As20": 2.399, "As9": 2.41, "As7": 2.423}, "bond_angles_degrees": [108, 123, 127], "iao_charge": 0.26, "Ga 2p shift, eV": {"HSE06": 0.61, "r²SCAN": 0.53, "PBEsol": 0.42}, "parts_of_PBEsol's_shift_eV": {"initial_state": 0.39, "final_state": 0.03}, "change_eV": {"HSE06": -0.14, "r²SCAN": -0.15, "PBEsol": -0.14}, "parts_of_PBEsol's_change_eV": {"initial_state": 0.04, "final_state": -0.18}}], "near_atoms_angstrom": {"F263": [0.7, -0.61, 0.17], "As9": [-0.7, 0.61, -0.17], "Ga8": [0.67, 2.47, 0.52], "Ga10": [1.2, -2.52, 0.25], "In19": [-2.04, 0.2, 2.07], "O170": [2.33, 0.93, -1.57], "O133": [0.59, -0.67, -3.01], "Al152": [2.28, -0.67, -2.25], "Al143": [-0.56, 0.7, -3.19], "O121": [2.15, -2.34, -1.49], "O228": [-2.25, 0.23, -2.81], "O119": [-0.49, 2.4, -2.74], "As20": [2.46, 2.24, 2.11], "As22": [2.56, -2.08, 2.17], "As12": [-0.62, -3.94, -0.36], "In13": [4.0, 0.1, 1.84], "As7": [-0.43, 4.52, -0.14], "Al221": [-1.59, 3.72, -2.2], "O207": [-3.07, 2.9, -1.97]}, "PBEsol's initial-state changes of the near atoms' lines, with no hole, eV": {"As9 3d": 0.82, "Ga8 2p": 0.04, "Ga10 2p": 0.08, "In19 3d": -0.04, "O170 1s": -1.34, "O133 1s": -0.21, "Al152 2p": -0.6, "Al143 2p": 0.06, "O121 1s": -0.01, "O228 1s": -0.18, "O119 1s": -0.16, "As20 3d": 0.14, "As22 3d": 0.07, "As12 3d": 0.07, "In13 3d": 0.09, "As7 3d": 0.07, "Al221 2p": 0.17, "O207 1s": 0.13}}, {"charge": "−2", "net_spin_moment_mu_B": 0, "Fermi levels at which our DFT code's HSE06 has it lowest of the charges that stayed at the defect, in eV over the valence edge of In₀.₅Ga₀.₅As where that layer comes nearest, in a gap of 0.52 eV": [0.27, 0.52], "place": "1.7 Å into the In₀.₅Ga₀.₅As from interface 2", "new_bonds_angstrom": {"Ga8–F263": 1.92}, "broken_bonds_angstrom": {"Ga8–O170": 3.03}, "atoms_with_a_hole": [{"atom": "F263", "which": "added", "place": "2.9 Å into the In₀.₅Ga₀.₅As from interface 2", "bonds_angstrom": {"Ga8": 1.919}, "iao_charge": -0.55, "F 1s binding energy from the valence edge of In₀.₅Ga₀.₅As, eV": {"HSE06": 682.76, "r²SCAN": 683.11, "PBEsol": 683.34}}, {"atom": "As9", "which": "1.6 Å from the defect's centre", "place": "0.6 Å into the In₀.₅Ga₀.₅As from interface 2", "bonds_angstrom": {"Ga8": 2.444, "Ga10": 2.472, "In19": 2.631}, "bond_angles_degrees": [88, 101, 117], "iao_charge": -0.25, "As 3d shift, eV": {"HSE06": -0.87, "r²SCAN": -0.84, "PBEsol": -0.76}, "parts_of_PBEsol's_shift_eV": {"initial_state": -0.91, "final_state": 0.15}, "change_eV": {"HSE06": -1.47, "r²SCAN": -1.46, "PBEsol": -1.24}, "parts_of_PBEsol's_change_eV": {"initial_state": -1.06, "final_state": -0.18}}, {"atom": "Ga8", "which": "bonded to the added F", "place": "1.4 Å into the In₀.₅Ga₀.₅As from interface 2", "bonds_angstrom": {"F263": 1.919, "As20": 2.433, "As9": 2.444, "As7": 2.566}, "iao_charge": 0.39, "Ga 2p shift, eV": {"HSE06": -0.42, "r²SCAN": -0.4, "PBEsol": -0.37}, "parts_of_PBEsol's_shift_eV": {"initial_state": -0.74, "final_state": 0.37}, "change_eV": {"HSE06": -1.17, "r²SCAN": -1.08, "PBEsol": -0.93}, "parts_of_PBEsol's_change_eV": {"initial_state": -1.09, "final_state": 0.16}}], "near_atoms_angstrom": {"Ga8": [1.15, 0.98, -0.31], "As9": [0.12, -1.08, -1.13], "F263": [-0.12, 1.08, 1.13], "In19": [-1.44, -1.01, 0.99], "As31": [0.11, -1.08, 3.18], "As7": [0.19, 3.25, -1.0], "As20": [2.99, 1.07, 1.28], "As14": [-3.08, 1.07, 1.2], "Ga10": [1.33, -3.19, -0.72], "In24": [-1.46, 3.16, 1.09], "Ga34": [1.46, 1.04, 3.24], "O119": [0.03, 1.24, -3.58], "O170": [2.9, -0.23, -2.46], "Al143": [-0.07, -0.47, -3.95], "O228": [-1.79, -0.89, -3.66], "O133": [1.14, -1.79, -3.98], "As35": [0.13, 3.17, 3.23], "Al152": [2.79, -1.81, -3.15], "O121": [2.6, -3.43, -2.38]}, "PBEsol's initial-state changes of the near atoms' lines, with no hole, eV": {"Ga8 2p": -1.09, "As9 3d": -1.06, "In19 3d": -0.68, "As31 3d": -0.49, "As7 3d": -0.62, "As20 3d": -0.52, "As14 3d": -0.56, "Ga10 2p": -0.65, "In24 3d": -0.56, "Ga34 2p": -0.5, "O119 1s": -0.63, "O170 1s": -1.79, "Al143 2p": -0.37, "O228 1s": -0.58, "O133 1s": -0.78, "As35 3d": -0.45, "Al152 2p": -1.23, "O121 1s": -0.69}}], "agreement_of_the_functionals_on_the_changes": {"margin": 0.1, "all methods": {"on_each_atom's_sign": {"agree": 4, "disagree": 0}, "on_each_pair's_order": {"agree": 6, "disagree": 0}}, "r²SCAN against HSE06": {"on_each_atom's_sign": {"agree": 4, "disagree": 0}, "on_each_pair's_order": {"agree": 6, "disagree": 0}, "mean_difference": -0.0425, "mean_absolute_difference_as_percent_of_the_mean_size": 10.4, "mean_absolute_difference_in_changes_between_atoms_as_percent_of_their_mean_size": 13.7}, "PBEsol against HSE06": {"on_each_atom's_sign": {"agree": 3, "disagree": 0}, "on_each_pair's_order": {"agree": 3, "disagree": 0}, "mean_difference": 0.157, "mean_absolute_difference_as_percent_of_the_mean_size": 16.9, "mean_absolute_difference_in_changes_between_atoms_as_percent_of_their_mean_size": 18.0}}, "median minutes for one hole on 32 CPUs, with each functional starting from the last one's orbitals": {"PBEsol": 5.6, "r²SCAN": 8.4, "HSE06": 46.9}, "run_times": ["single points of the ground state in VASP, in PBEsol, then r²SCAN, then HSE06, 3 runs (262 atoms): 3,625 to 8,737 s each on 32 vCPUs (AMD EPYC, Intel Xeon).", "single points with a core hole in VASP, in PBEsol, then r²SCAN, then HSE06, 10 runs (262 atoms): 2,799 to 4,982 s each on 32 vCPUs (AMD EPYC, Intel Xeon).", "single points with a core hole in VASP, in PBEsol, then r²SCAN (262 atoms): 952 s on 32 vCPUs (Intel Xeon).", "single points with a core hole and no empty bands in VASP, from PBEsol's ground state, in PBEsol (262 atoms): 475 s on 32 vCPUs (AMD EPYC)."]}